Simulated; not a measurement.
{"formula": "C8H10Cl3PTi", "space_group": "P-1", "property": "relaxed structure and formation energy", "method": {"name": "r²SCAN+rVV10", "program": "dft", "known_error": "On molecular and organic crystals with hydrogen in our tests, none with a Hubbard U, it put 14 formation energies 0.1 eV per atom below their measured enthalpies, and made volumes 5% too small, on average. Its competing phases and elements may have used any of our builds. Put on one zero, their energies agreed within 0.13 meV per atom in nine of ten, but about one magnetic run in fifty ended in another state."}, "notes": ["The hull is built from a list of measured and predicted phases of these elements, in the same method. Most of those were relaxed by a learned potential and then loosely by DFT, which in a few left the potential's cell as it was.", "In our tests the cohesive energies of 22 transition metals missed by 0.4 eV per atom on average, and a compound carries its elements' errors in proportion.", "The formation energy leaves out zero-point energy, which matters with so much hydrogen.", "The cohesive energy is relative to free atoms, and not to free molecules.", "An organic compound can lie far above the hull and still keep, since its bonds change only over high barriers.", "The groups are judged by their atoms' distances, and leave out bonds to metals.", "A label such as C1 counts that element's sites, in the structure's order.", "Our list of phases has no other structure of this formula, so none was compared.", "In a crystal of molecules, the gap in r²SCAN+rVV10 was typically 35 to 45% narrower than by G₀W₀ in our tests."], "values": {"formation_energy_eV_per_atom": -0.396, "energy_above_hull_meV_per_atom": 96, "cohesive_energy_eV_per_atom": 4.63, "band_gap_eV": 2.27, "gap_is_direct": false, "least_direct_gap_eV": 2.28, "density_g_per_cm3": 1.8, "volume_Å3_per_atom": 11.66, "magnetic_order": "none", "covalent_groups_of_non_metals_per_formula_unit": {"C8H10P": 1}, "dimensions_of_bonding": 0, "is_polar": false, "nearest_neighbours_Å": {"C–H": 1.08, "C–C": 1.4, "C–P": 1.77, "Ti–Cl": 2.23}, "neighbours": {"Ti": "3 Cl (2 at 2.23 and 1 at 2.25 Å), 4 C at 2.35 to 2.48 Å and 1 P at 2.57 Å", "C1": "3 C (1 at 1.41, 1 at 1.42 and 1 at 1.50 Å) and 1 Ti at 2.46 Å", "C2": "1 H at 1.08 Å, 2 C at 1.40 and 1.42 Å (C–C–C 113°) and 1 Ti at 2.38 Å", "C3, C4, C5 and C8": "2 H at 1.09 to 1.10 Å (106 to 107° apart) and 2 C at 1.50 to 1.53 Å (C–C–C 110 to 111°)", "C6": "1 H at 1.08 Å, 1 C at 1.40 Å, 1 P at 1.77 Å (C–C–P 113°) and 1 Ti at 2.35 Å", "C7": "2 C at 1.41 and 1.50 Å (122° apart), 1 P at 1.78 Å and 1 Ti at 2.48 Å", "P": "2 C at 1.77 and 1.78 Å (89° apart) and 1 Ti at 2.57 Å", "H1, H2, H3, H4, H5, H6, H7, H8, H9 and H10": "1 C at 1.08 to 1.10 Å", "Cl1, Cl2 and Cl3": "1 Ti at 2.23 to 2.25 Å"}, "lowest_mixture_of_other_formulas": [{"formula": "C4H12PCl", "space_group": "P6_3mc", "share_of_atoms": 0.652, "formation_energy_eV_per_atom": -0.318, "structure_is_by_analogy": true}, {"formula": "C", "share_of_atoms": 0.196}, {"formula": "Ti6CCl14", "space_group": "Cmce", "share_of_atoms": 0.141, "formation_energy_eV_per_atom": -1.951, "structure_is_from": "the Materials Project"}, {"formula": "TiP2", "space_group": "Pnma", "share_of_atoms": 0.009, "formation_energy_eV_per_atom": -0.918, "structure_is_from": "the Materials Project"}, {"formula": "P", "share_of_atoms": 0.001}], "energy_above_that_mixture_meV_per_atom": 96}, "measured": ["Measured at 218 K: a = 6.788 Å, b = 6.965 Å, c = 12.931 Å, α = 102.39°, β = 92.82° and γ = 109.06° (Ahn et al., Organometallics, 2006; COD 4074602). The relaxed volume is 4.2% smaller. In the measured cell, the relaxed fractional coordinates put every atom but H within 0.10 Å of its measured place, and every H within 0.22 Å. A measured place of H is often rough, above all where it was found with X-rays, which hardly see H and put it too near the atom that it is bonded to.", "Measured: volume 12.17 Å³/atom (218 K, diffraction)."], "structure": {"cell": {"a": 6.643, "b": 6.902, "c": 12.78, "alpha": 102.96, "beta": 93.1, "gamma": 108.57}, "sites": [["Ti", "2i", 0.2301, 0.0661, 0.2031], ["C", "2i", 0.0095, 0.7307, 0.2371], ["C", "2i", 0.03, 0.2737, 0.874], ["C", "2i", 0.0777, 0.3363, 0.5836], ["C", "2i", 0.1561, 0.2904, 0.6869], ["C", "2i", 0.1514, 0.8091, 0.4606], ["C", "2i", 0.1512, 0.7417, 0.0731], ["C", "2i", 0.2236, 0.7521, 0.2681], ["C", "2i", 0.3041, 0.761, 0.3816], ["P", "2i", 0.3777, 0.7589, 0.1587], ["H", "2i", 0.0825, 0.5005, 0.6018], ["H", "2i", 0.184, 0.2837, 0.9121], ["H", "2i", 0.1614, 0.9741, 0.4719], ["H", "2i", 0.1863, 0.3206, 0.5236], ["H", "2i", 0.1541, 0.7497, -0.0105], ["H", "2i", 0.1962, 0.1453, 0.6672], ["H", "2i", 0.2006, 0.7906, 0.5396], ["H", "2i", 0.3035, 0.4167, 0.7293], ["H", "2i", 0.3167, 0.6063, 0.3817], ["H", "2i", 0.4663, 0.8757, 0.4066], ["Cl", "2i", 0.0527, 0.8223, 0.7854], ["Cl", "2i", 0.4059, 0.2304, 0.0861], ["Cl", "2i", 0.4362, 0.2493, 0.3607]], "relaxed_in": "r²SCAN+rVV10", "before_relaxation": {"source": "a measured one from the Crystallography Open Database", "space_group": "P-1", "cell": {"a": 6.788, "b": 6.965, "c": 12.931, "alpha": 102.39, "beta": 92.82, "gamma": 109.06}, "sites": [["Ti", "2i", 0.2315, 0.0732, 0.2027], ["C", "2i", 0.0172, 0.7383, 0.2346], ["C", "2i", 0.0231, 0.2669, 0.8789], ["C", "2i", 0.0714, 0.3372, 0.589], ["C", "2i", 0.1459, 0.2857, 0.6897], ["C", "2i", 0.1536, 0.8048, 0.4553], ["C", "2i", 0.1618, 0.755, 0.0738], ["C", "2i", 0.2268, 0.7605, 0.265], ["C", "2i", 0.3046, 0.7639, 0.3766], ["P", "2i", 0.3801, 0.7725, 0.1581], ["H", "2i", 0.079, 0.4837, 0.6057], ["H", "2i", 0.1536, 0.2826, 0.9145], ["H", "2i", 0.1633, 0.9516, 0.4683], ["H", "2i", 0.1644, 0.3197, 0.5348], ["H", "2i", 0.1682, 0.76, 0.0019], ["H", "2i", 0.1763, 0.1553, 0.6698], ["H", "2i", 0.1931, 0.7786, 0.5235], ["H", "2i", 0.2762, 0.3978, 0.7257], ["H", "2i", 0.3205, 0.6292, 0.3771], ["H", "2i", 0.4431, 0.8736, 0.3993], ["Cl", "2i", 0.0479, 0.8226, 0.7875], ["Cl", "2i", 0.4056, 0.2423, 0.0884], ["Cl", "2i", 0.4291, 0.2512, 0.3583]]}}, "notes_on_the_results": {"notes": ["DFT reaches this structure both by itself and after a learned potential has taken the relaxation's first steps. No distortion of lower symmetry was looked for, except any that an order of spins or orbitals brings, so the crystal may be unstable against one.", "The strongest bonds, judged by their lengths, form separate TiC₈PH₁₀Cl₃ groups, and the shortest contact between those is H–H at 2.24 Å. Between atoms other than H it is C–C at 3.34 Å.", "The formation energy is relative to ω-Ti (lower in r²SCAN+rVV10 than its usual form), graphite, black P (measured enthalpies usually start from red P or else from white P, which lies higher), H₂ molecules and Cl₂ molecules.", "No moments survive from a start with parallel spins.", "The band gap is indirect, from a point near k = (−0.43, 0.08, 0.3) to the zone-boundary point k = (0, 0, 0.5). The least direct gap lies at a point near k = (−0.4, 0.08, 0.25). Here k is in the reciprocal axes of the conventional cell."]}, "run_times": {"relaxation_and_ground_state": ["The learned potential PET-MAD, first guess at the structure, which DFT may not use (46 atoms): 29 s on 4 vCPUs (AMD EPYC).", "r²SCAN+rVV10 single point, 2 runs (46 atoms, 18 k-points, spin-polarised): 10 to 13 s each on 16 vCPUs.", "r²SCAN+rVV10 relaxation, 5 runs (46 atoms): from 10 s (24 k-points, 2 steps) to 23 s (18 k-points, 11 steps) on 16 vCPUs (AMD EPYC), summing to 82 s.", "r²SCAN+rVV10 single point with band energies, 4 runs (46 atoms, 24 k-points): from 14 s (bands at 60 k-points) to 18 s (bands at 88 k-points) on 16 vCPUs (AMD EPYC), summing to 63 s.", "Together these used 47 vCPU-minutes."]}}